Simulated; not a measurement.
{"formula": "ZrMnSi2", "space_group": "Immm", "property": "magnetocrystalline anisotropy and orbital moments", "method": {"name": "r²SCAN with spin–orbit coupling, in the projected form, by second variation, summed by tetrahedra, without the spins' canting", "program": "dft", "known_error": "On 20 ferromagnetic metals in our tests, given their measured structures and orders, it had the measured easy direction for 16 and the anisotropy constant within a factor of two for 10, but another order can reverse its sign. r²SCAN has no unique form for spins that can tilt. On 60 random magnets with small cells, in the DFT code but with smearing, older PAW data and coarser k-meshes, the spin–orbit part in its multicollinear form, which we trust less, differed from the projected form's by a median of 21%, and had the other sign for 6."}, "notes": ["The anisotropy is for 0 K, and includes the dipolar energy. We haven't tested the orbital moments against measurements.", "The remaining notes are on the crystal's structure and ground state.", "r²SCAN can give a metal moments that are too large, or that the real one lacks, and can choose the wrong order."], "structure": {"cell": {"a": 5.164, "b": 7.913, "c": 17.412}, "sites": [["Zr", "4i", 0, 0, 0.1408], ["Zr", "8l", 0, 0.2571, 0.4055], ["Mn", "4g", 0, 0.2518, 0], ["Mn", "8k", 0.25, 0.25, 0.25], ["Si", "4e", 0.2594, 0, 0], ["Si", "4f", 0.2603, 0.5, 0], ["Si", "4i", 0, 0, 0.2977], ["Si", "4j", 0.5, 0, 0.2117], ["Si", "8l", 0, 0.3518, 0.1384]], "relaxed_in": "r²SCAN", "starting_structure": "a measured one from the Crystallography Open Database"}, "values": {"anisotropy_constant_MJ_per_m3": 0.044, "anisotropy_energy_meV_per_magnetic_atom": 0.016, "easy_axis": "a", "hard_axis": "b", "direction_is_clear_of_the_k_point_error": false, "orbital_moments_μB": {"spins along a": {"Zr2": -0.006, "Mn1": 0.022, "Mn2": 0.025}, "spins along c": {"Zr2": 0.0, "Mn1": 0.025, "Mn2": 0.019}}}, "ground_state": {"method": "r²SCAN", "program": "dft", "energy_above_hull_meV_per_atom": 8, "magnetic_order": "antiferromagnetic"}, "notes_on_the_results": {"notes": ["In the calculated order, spins are parallel out to 2.58 Å, and opposed in all of the Mn1–Mn1 pairs at 3.93 Å and in all of the Mn2–Mn2 pairs at 3.96 Å. An element's sites are numbered as they come in the structure. The real crystal's pattern can be another.", "Spin–orbit coupling is added to the collinear state by second variation. In r²SCAN the spin moments within atomic spheres are Zr2 ±0.07, Mn1 ±2.47, Mn2 ±2.26 μB.", "The easiest direction comes out as a. Spins along c cost 0.0163 meV per magnetic atom more, and along b, the hardest, 0.0824. The barrier between the first two is K = 0.044 MJ/m³, to within about 0.029 from the k-points and how they are summed. K is too near its error, so which direction is easier isn't settled.", "In meV per magnetic atom, the energy along c less that along a is made of −0.043 from spin–orbit coupling in second variation with smearing, +0.021 from removing the smearing and +0.037 from the dipolar fields between the atoms (without a sample's shape). Half the change in each element's spin–orbit energy is Zr +0.015, Mn −0.059, Si +0.001. That splits what two elements cause together equally between them, and would add up to the first part if second order were exact. The shares leave out what removing the smearing adds, so they are at best a rough guide to which element causes the anisotropy.", "Orbital moments are means over a site's atoms, projected on orthogonalised (Löwdin) atomic orbitals, in second variation, and positive where parallel to the atom's spin.", "The dipolar part is summed over the spin density of the run without spin–orbit coupling. It leaves out each atom's field on itself, taking an atom to be all the points that lie nearest to it. With touching spheres as the atoms, it would be +0.0364 meV per magnetic atom, in place of +0.0374.", "In its projected form, r²SCAN sees the spin density only along the direction that is being tested, so a tilt of the spins away from that direction has no exchange field. Symmetry lets the spins cant when they lie along some of these directions. The projected form leaves out the energy of that canting, which can exceed the whole anisotropy, and reverse its sign.", "The finest k-mesh has 512 points. The directions' energies are summed on it by tetrahedra, which have no smearing but converge more slowly with the k-mesh. The density, the spin and orbital moments and the elements' shares have a Gaussian smearing of 0.1 eV. The PAW data and the cutoff, of 528 eV, are the defaults of the DFT code."]}, "run_times": {"this_property": ["r²SCAN single point (48 atoms, 64 k-points, spin-polarised): 52 s on 16 vCPUs (Intel Xeon).", "NumPy and SciPy, dipolar sum over the spin density: 25 s on 16 vCPUs (Intel Xeon).", "r²SCAN single point with force-theorem magnetic anisotropy, continued from the converged state, 2 runs (48 atoms, 64 k-points, spin-polarised): 2.4 min and 6.4 min (512-point k-mesh for the non-self-consistent bands) on 16 vCPUs (Intel Xeon).", "Together these used 2.7 vCPU-hours."]}}